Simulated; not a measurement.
{"material": "amorphous Si₉₂Al₈ oxide", "nominal_atomic_percent": {"Al": 2.7, "O": 66.22, "Si": 31.08}, "how_its_cells_were_made": "The learned potential PET-MAD-S 1.6 cooled 6 melts of about 100 atoms (starting temperature 4400 to 4500 K) at 96 to 99 K/ps, with its pressure corrected to DFT's, to 45% of their starting temperature, and then to 300 K in a few ps. VASP, in r²SCAN+rVV10 without spin, then relaxed each glass's atoms and volume at 0 K. Springs kept the hot anions from pairing. So fast a quench leaves more disorder than a real glass has, and the composition may really crystallise or unmix.", "cell": "Number 2 of 6. One cell's values scatter about the glass's.", "atoms_in_the_cell": {"Al": 4, "O": 66, "Si": 30}, "structure": {"method": "A learned potential's quench, last relaxed in r²SCAN+rVV10 by our DFT code.", "cubic_cell_side_angstrom": 11.206, "positions_angstrom": {"Al": [[10.34, 8.29, 7.68], [4.33, 9.44, 10.13], [8.49, 0.27, 2.74], [9.53, 5.98, 8.58]], "O": [[5.89, 9.65, 10.83], [3.98, 1.01, 0.48], [5.65, 1.78, 4.59], [1.27, 6.62, 3.16], [4.25, 3.78, 3.01], [6.36, 10.79, 6.68], [10.08, 4.85, 7.42], [6.56, 7.48, 9.4], [2.38, 10.64, 1.85], [6.39, 7.43, 6.7], [4.33, 6.73, 8.08], [3.19, 3.47, 0.72], [9.64, 7.82, 3.37], [3.1, 6.23, 1.36], [1.98, 9.68, 7.2], [0.41, 9.23, 2.47], [8.73, 0.48, 6.02], [6.82, 4.8, 0.4], [8.19, 9.05, 5.73], [4.19, 9.6, 5.76], [9.34, 2.43, 8.19], [3.78, 6.12, 3.94], [9.43, 1.35, 3.7], [3.03, 8.43, 2.82], [5.8, 2.74, 7.07], [1.34, 7.52, 11.02], [4.88, 2.53, 9.79], [8.97, 0.39, 9.95], [8.74, 5.37, 9.93], [7.02, 7.46, 0.77], [4.7, 0.07, 2.88], [1.53, 4.08, 2.93], [7.13, 10.82, 4.13], [1.88, 9.98, 4.52], [9.75, 9.83, 8.11], [8.85, 7.24, 7.46], [7.86, 2.89, 5.35], [8.38, 9.07, 10.29], [3.91, 7.9, 10.69], [10.35, 5.22, 3.78], [5.74, 4.44, 4.97], [1.89, 5.97, 7.7], [0.69, 3.09, 7.99], [2.34, 2.25, 9.89], [8.28, 2.85, 10.54], [0.09, 7.53, 6.5], [1.15, 0.58, 8.39], [8.22, 6.45, 4.96], [9.16, 10.06, 2.04], [3.95, 4.21, 8.05], [10.38, 2.64, 5.84], [2.68, 1.8, 2.67], [2.49, 7.61, 5.67], [10.93, 2.05, 10.2], [1.2, 5.28, 5.35], [2.9, 5.59, 10.04], [6.54, 4.29, 9.01], [8.38, 5.77, 2.31], [10.6, 7.32, 9.26], [10.91, 9.65, 10.39], [3.84, 0.24, 7.59], [7.06, 1.14, 2.24], [10.16, 7.8, 0.82], [5.01, 9.2, 8.26], [5.89, 5.85, 2.62], [2.92, 10.31, 9.7]], "Si": [[4.87, 10.34, 7.02], [6.95, 8.45, 10.69], [2.59, 9.21, 5.76], [6.05, 0.75, 3.42], [2.84, 6.84, 2.84], [5.29, 3.41, 8.47], [7.63, 10.57, 5.7], [3.24, 5.6, 8.47], [7.91, 7.5, 6.15], [7.02, 5.99, 1.48], [2.86, 3.36, 2.31], [0.76, 5.22, 3.8], [6.25, 2.99, 5.52], [9.12, 1.86, 5.19], [4.97, 5.05, 3.66], [2.81, 6.83, 11.08], [9.35, 1.94, 9.74], [3.47, 0.59, 1.96], [10.11, 8.76, 2.15], [1.88, 9.57, 2.94], [0.97, 2.0, 9.15], [10.42, 3.3, 7.32], [9.16, 6.3, 3.62], [11.07, 8.05, 10.7], [1.38, 6.59, 6.3], [5.62, 7.63, 8.11], [7.6, 4.31, 10.27], [2.44, 10.83, 8.27], [9.48, 10.1, 9.68], [3.63, 2.35, 10.82]]}}, "density": {"method": "The volume that VASP's r²SCAN+rVV10 gave after the learned potential's quench.", "known_error": "It was 4% from the measured density (root mean square) in 45 oxide glasses and dense films.", "g_per_cm3": 2.37}, "thermal_conductivity": {"method": "Calculated by the harmonic theory of Allen and Feldman, in r²SCAN+rVV10 without spin, by our plane-wave PAW DFT code. That relaxed the cell's atoms again at its volume, to 0.003 eV/Å, and found its force constants by perturbation theory, at 500 eV and Γ. They were interpolated to 4×4×4 wavevectors, with the long-ranged forces of the Born charges. A mode's diffusivity sums its couplings to the others by the heat flux, and we gave that sum's delta function a Gaussian's standard deviation of 1.5 meV, which is four spacings of the lower half of the modes. The modes have Bose–Einstein statistics, and the structure is frozen at every temperature. Anharmonicity, the long free paths of sound waves, any electrons' heat and a film's interfaces are left out.", "known_error": "It usually reads low, and it failed its check on films. For about 55 bulk oxide glasses at room temperature, it gave a median 0.8 of the measured value, and 0.65 to 1.1 for eight in ten. About a quarter of those were measured as diffusivities, which we multiplied by our own heat capacities. For 19 oxide and nitride films the median was 0.8 too, but that range was 0.5 to 1.6, and it predicted the changes between one laboratory's films no better than assuming none. In–Zn and In–Ga–Zn oxides read 0.45 to 0.75, and no oxide of Hf or Zr could be checked. Other temperatures are nearly unchecked, and the cold values can be much lower still, as Si₃N₄'s was at 100 K.", "at_300_k_w_per_m_k": 0.924, "along_x_y_and_z_at_300_k_w_per_m_k": [0.977, 0.866, 0.93], "by_temperature_w_per_m_k": {"100 K": 0.443, "150 K": 0.626, "200 K": 0.756, "250 K": 0.852, "300 K": 0.924, "400 K": 1.02, "500 K": 1.09, "600 K": 1.13}}, "dielectric_response": {"method": "Perturbation theory in r²SCAN+rVV10 by our DFT code, on a shifted 2×2×2 mesh, with the ions' part from the harmonic modes at Γ. One soft mode can dominate that part in a cell.", "known_error": "These weren't themselves checked against measurements. In 356 oxide cells both constants were a median 2% above those of a method in VASP, whose static constant erred by about 25% against measured oxides. That one was 1.6 to 1.8 times too high for five of nine films with much La or Zr, and only 0.4 to 0.6 of the four highest measured constants, those of Nb₂O₅, SrTa₂O₆, LaLuO₃ and a bismuth borate.", "electronic_dielectric_constant": 2.24, "static_dielectric_constant": 4.13, "mean_born_charges_e": {"Al": 2.58, "O": -1.61, "Si": 3.21}}, "run_times": ["r²SCAN+rVV10 relaxation, perturbation theory with a field and Allen–Feldman sums in our DFT code (100 atoms): 391 s on 16 vCPUs (AMD EPYC)."]}